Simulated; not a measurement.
{"formula": "Ba2YInSe5", "space_group": "Cmc2_1", "property": "formation and cohesive energy", "units": {"formation energy": "eV per atom", "cohesive energy": "eV per atom"}, "notes": ["The measured volume is a single paper's, mostly at room temperature, and other papers' can differ from it by 1 or 2%.", "These energies are for 0 K, without zero-point motion, and without spin–orbit coupling unless their method names it.", "The starting structure is a measured one from the Crystallography Open Database, with 18 atoms in the primitive cell.", "A method without structure_from relaxed the crystal itself. Its time sums all of its runs on this crystal, with any search of magnetic orders. A method with structure_from starts from that ground state, whose runs its time leaves out, and so does one with relaxed_again_from, which then relaxes the crystal by its own method. Runs on elements and free atoms, which many crystals share, are mostly left out too. Machines differ, so like runs' times can differ severalfold. K-points are counted before symmetry."], "calculated": {"the local density approximation": [{"method": "LDA", "program": "our DFT code", "notes": ["Its PAW files were made for PBE, and in tests two programs' LDA formation energies typically differed by 0.01 eV per atom, and by 0.02 in oxides."], "values": {"formation energy": -1.678}, "volume_above_measured_percent": -5.2, "vCPU_hours": 0.35, "longest_run": "Our DFT code, LDA single point (18 atoms, 20 k-points, spin-polarised): 45 s on 4 vCPUs (AMD EPYC)"}], "GGAs": [{"method": "BLYP", "program": "our DFT code", "values": {"formation energy": -1.708}, "volume_above_measured_percent": 12.3, "vCPU_hours": 0.33, "longest_run": "Our DFT code, BLYP single point (18 atoms, 20 k-points, spin-polarised): 55 s on 4 vCPUs (AMD EPYC)"}, {"method": "PBE", "program": "VASP 6.6.1", "values": {"formation energy": -1.654}, "volume_above_measured_percent": 4.9}, {"method": "PBE", "program": "our DFT code", "values": {"formation energy": -1.655}, "volume_above_measured_percent": 4.7, "vCPU_hours": 0.36, "longest_run": "Our DFT code, PBE single point (18 atoms, 20 k-points, spin-polarised): 47 s on 4 vCPUs (AMD EPYC)"}, {"method": "PBEsol", "program": "our DFT code", "values": {"formation energy": -1.657}, "volume_above_measured_percent": -1.7, "vCPU_hours": 0.33, "longest_run": "Our DFT code, PBEsol relaxation (18 atoms, 20 k-points, 8 steps): 47 s on 4 vCPUs (AMD EPYC)"}, {"method": "PBEsol", "program": "VASP 6.6.1", "values": {"formation energy": -1.656}, "volume_above_measured_percent": -1.6}, {"method": "revPBE", "program": "our DFT code", "values": {"formation energy": -1.609}, "volume_above_measured_percent": 8.8, "vCPU_hours": 0.35, "longest_run": "Our DFT code, revPBE relaxation (18 atoms, 20 k-points, 8 steps): 51 s on 4 vCPUs (AMD EPYC)"}, {"method": "RPBE", "program": "our DFT code", "values": {"formation energy": -1.597}, "volume_above_measured_percent": 10.3, "vCPU_hours": 0.3, "longest_run": "Our DFT code, RPBE single point (18 atoms, 20 k-points, spin-polarised): 51 s on 4 vCPUs (AMD EPYC)"}], "GGAs with dispersion forces": [{"method": "BEEF-vdW", "program": "VASP 6.6.1", "values": {"formation energy": -1.69}, "volume_above_measured_percent": 6.8}, {"method": "optB86b-vdW", "program": "VASP 6.6.1", "values": {"formation energy": -1.706}, "volume_above_measured_percent": 0.5}, {"method": "PBE+D3", "program": "our DFT code", "values": {"formation energy": -1.684}, "volume_above_measured_percent": -0.5, "vCPU_hours": 0.28, "longest_run": "Our DFT code, PBE+D3 single point (18 atoms, 20 k-points, spin-polarised): 53 s on 4 vCPUs (AMD EPYC)", "notes_on_the_results": {"notes": ["Its formation energy is from bcc Ba (space group Im-3m), hcp Y (space group P6_3/mmc), fcc In (space group Fm-3m, not its usual form) and trigonal Se (space group P3_121)."]}}, {"method": "rev-vdW-DF2", "program": "VASP 6.6.1", "values": {"formation energy": -1.696}, "volume_above_measured_percent": 1.0}, {"method": "revPBE+D3", "program": "our DFT code", "values": {"formation energy": -1.685}, "volume_above_measured_percent": -1.6, "vCPU_hours": 0.28, "longest_run": "Our DFT code, revPBE+D3 single point (18 atoms, 20 k-points, spin-polarised): 55 s on 4 vCPUs (AMD EPYC)", "notes_on_the_results": {"notes": ["Its formation energy is from bcc Ba (space group Im-3m), hcp Y (space group P6_3/mmc), fcc In (space group Fm-3m, not its usual form) and trigonal Se (space group P3_121)."]}}, {"method": "rVV10", "program": "VASP 6.6.1", "values": {"formation energy": -1.661}, "volume_above_measured_percent": 4.6, "notes_on_the_results": {"notes": ["Its formation energy is from bcc Ba (space group Im-3m), hcp Y (space group P6_3/mmc), fcc In (space group Fm-3m, not its usual form) and trigonal Se (space group P3_121)."]}}, {"method": "vdW-DF-cx", "program": "VASP 6.6.1", "values": {"formation energy": -1.695}, "volume_above_measured_percent": -1.2}, {"method": "vdW-DF2", "program": "VASP 6.6.1", "values": {"formation energy": -1.726}, "volume_above_measured_percent": 12.3}, {"method": "vdW-DF3-opt2", "program": "VASP 6.6.1", "values": {"formation energy": -1.694}, "volume_above_measured_percent": 0.1}], "meta-GGAs": [{"method": "LAK", "program": "VASP 6.6.1", "values": {"formation energy": -1.876}, "volume_above_measured_percent": 8.0, "notes_on_the_results": {"notes": ["Its formation energy is from bcc Ba (space group Im-3m), hcp Y (space group P6_3/mmc, ferromagnetic in LAK, unlike the real metal), tetragonal In (space group I4/mmm) and trigonal Se (space group P3_121)."]}}, {"method": "MS2", "program": "VASP 6.6.1", "values": {"formation energy": -1.772}, "volume_above_measured_percent": 2.3, "notes_on_the_results": {"notes": ["Its formation energy is from bcc Ba (space group Im-3m), hcp Y (space group P6_3/mmc, ferromagnetic in MS2, unlike the real metal), tetragonal In (space group I4/mmm) and trigonal Se (space group P3_121)."]}}, {"method": "revTPSS", "program": "VASP 6.6.1", "notes": ["In our tests this functional took one or more elements, which it isn't run on, to energies that seem too low by over 0.1 eV per atom. A compound could do the same."], "values": {"formation energy": -1.755}, "volume_above_measured_percent": 1.8}, {"method": "r²SCAN", "program": "our DFT code", "values": {"formation energy": -1.93, "cohesive energy": 4.51}, "volume_above_measured_percent": 3.6, "vCPU_hours": 0.42, "longest_run": "Our DFT code, r²SCAN single point (18 atoms, 20 k-points, spin-polarised): 58 s on 4 vCPUs (AMD EPYC)", "notes_on_the_results": {"notes": ["Its formation energy is from bcc Ba (space group Im-3m), hcp Y (space group P6_3/mmc, ferromagnetic in r²SCAN, unlike the real metal; the moments lower it by about 40 meV per atom), tetragonal In (space group I4/mmm) and trigonal Se (space group P3_121)."]}}, {"method": "r²SCAN", "program": "VASP 6.6.1", "values": {"formation energy": -1.929, "cohesive energy": 4.51}, "volume_above_measured_percent": 3.6, "notes_on_the_results": {"notes": ["Its formation energy is from bcc Ba (space group Im-3m), hcp Y (space group P6_3/mmc, ferromagnetic in r²SCAN, unlike the real metal; the moments lower it by about 40 meV per atom), tetragonal In (space group I4/mmm) and trigonal Se (space group P3_121)."]}}, {"method": "r²SCAN", "program": "ABINIT 10.8.3", "values": {"formation energy": -1.915}, "volume_above_measured_percent": 4.2, "notes_on_the_results": {"notes": ["Its formation energy is from bcc Ba (space group Im-3m), hcp Y (space group P6_3/mmc, ferromagnetic in r²SCAN, unlike the real metal; the moments lower it by about 40 meV per atom), fcc In (space group Fm-3m) and trigonal Se (space group P3_121)."]}}, {"method": "r²SCAN+D3", "program": "our DFT code", "values": {"formation energy": -1.948}, "volume_above_measured_percent": 1.3, "vCPU_hours": 0.32, "longest_run": "Our DFT code, r²SCAN+D3 single point (18 atoms, 20 k-points, spin-polarised): 58 s on 4 vCPUs (AMD EPYC)", "notes_on_the_results": {"notes": ["Its formation energy is from bcc Ba (space group Im-3m), hcp Y (space group P6_3/mmc, ferromagnetic in r²SCAN+D3, unlike the real metal; the moments lower it by about 40 meV per atom), fcc In (space group Fm-3m, not its usual form) and trigonal Se (space group P3_121)."]}}, {"method": "r²SCAN+D4", "program": "our DFT code", "values": {"formation energy": -1.932}, "volume_above_measured_percent": 2.1, "vCPU_hours": 0.43, "longest_run": "Our DFT code, r²SCAN+D4 single point (18 atoms, 20 k-points, spin-polarised): 58 s on 4 vCPUs (AMD EPYC)", "notes_on_the_results": {"notes": ["Its formation energy is from bcc Ba (space group Im-3m), hcp Y (space group P6_3/mmc, ferromagnetic in r²SCAN+D4, unlike the real metal; the moments lower it by about 40 meV per atom), fcc In (space group Fm-3m, not its usual form) and trigonal Se (space group P3_121)."]}}, {"method": "r²SCAN+rVV10", "program": "our DFT code", "values": {"formation energy": -1.938, "cohesive energy": 4.71}, "volume_above_measured_percent": 1.2, "vCPU_hours": 0.38, "longest_run": "Our DFT code, r²SCAN+rVV10 single point (18 atoms, 20 k-points, spin-polarised): 67 s on 4 vCPUs (AMD EPYC)", "notes_on_the_results": {"notes": ["Its formation energy is from bcc Ba (space group Im-3m), hcp Y (space group P6_3/mmc, ferromagnetic in r²SCAN+rVV10, unlike the real metal; the moments lower it by about 40 meV per atom), fcc In (space group Fm-3m) and trigonal Se (space group P3_121)."]}}, {"method": "SCAN", "program": "VASP 6.6.1", "values": {"formation energy": -1.885}, "volume_above_measured_percent": 3.0, "notes_on_the_results": {"notes": ["Its formation energy is from bcc Ba (space group Im-3m), hcp Y (space group P6_3/mmc, ferromagnetic in SCAN, unlike the real metal), tetragonal In (space group I4/mmm) and trigonal Se (space group P3_121)."]}}], "hybrid functionals": [{"method": "B3LYP", "program": "our DFT code", "values": {"formation energy": -1.909}, "volume_above_measured_percent": 9.6, "vCPU_hours": 1.6, "longest_run": "Our DFT code, B3LYP relaxation (18 atoms, 10 k-points, 7 steps): 1.8 min on 16 vCPUs (Intel Xeon)", "notes_on_the_results": {"notes": ["Its formation energy is from bcc Ba (space group Im-3m), hcp Y (space group P6_3/mmc, antiferromagnetic in the lowest state that our search found in B3LYP, unlike the real metal), tetragonal In (space group I4/mmm) and trigonal Se (space group P3_121)."]}}, {"method": "HSE06", "program": "our DFT code", "values": {"formation energy": -1.855}, "volume_above_measured_percent": 3.4, "vCPU_hours": 1.0, "longest_run": "Our DFT code, r²SCAN single point (18 atoms, 80 k-points): 1.8 min on 4 vCPUs (AMD EPYC)", "notes_on_the_results": {"notes": ["Its formation energy is from bcc Ba (space group Im-3m), hcp Y (space group P6_3/mmc, ferromagnetic in the lowest state that our search found in HSE06, unlike the real metal; the moments lower it by about 50 meV per atom), tetragonal In (space group I4/mmm) and trigonal Se (space group P3_121)."]}}, {"method": "HSE06", "program": "VASP 6.6.1", "values": {"formation energy": -1.858}, "volume_above_measured_percent": 3.0, "notes_on_the_results": {"notes": ["Its formation energy is from bcc Ba (space group Im-3m), hcp Y (space group P6_3/mmc, ferromagnetic in the lowest state that our search found in HSE06, unlike the real metal; the moments lower it by about 50 meV per atom), tetragonal In (space group I4/mmm) and trigonal Se (space group P3_121)."]}}, {"method": "HSE06+D3", "program": "our DFT code", "values": {"formation energy": -1.936}, "volume_above_measured_percent": -3.4, "vCPU_hours": 0.97, "longest_run": "Our DFT code, HSE06+D3 relaxation (18 atoms, 10 k-points, 8 steps): 73 s on 16 vCPUs (AMD EPYC)", "notes_on_the_results": {"notes": ["Its formation energy is from bcc Ba (space group Im-3m), hcp Y (space group P6_3/mmc, antiferromagnetic in the lowest state that our search found in HSE06+D3, unlike the real metal), fcc In (space group Fm-3m, not its usual form) and trigonal Se (space group P3_121)."]}}, {"method": "HSEsol", "program": "our DFT code", "values": {"formation energy": -1.879}, "volume_above_measured_percent": -0.9, "vCPU_hours": 3.1, "longest_run": "Our DFT code, HSEsol relaxation (18 atoms, 10 k-points, 6 steps): 7.2 min on 16 vCPUs (AMD EPYC)", "notes_on_the_results": {"notes": ["Its formation energy is from bcc Ba (space group Im-3m), hcp Y (space group P6_3/mmc, ferromagnetic in the lowest state that our search found in HSEsol, unlike the real metal), tetragonal In (space group I4/mmm) and trigonal Se (space group P3_121)."]}}, {"method": "PBE0", "program": "our DFT code", "values": {"formation energy": -1.88}, "volume_above_measured_percent": 3.3, "vCPU_hours": 1.3, "longest_run": "Our DFT code, PBE0 relaxation (18 atoms, 10 k-points, 6 steps): 2.3 min on 16 vCPUs (Intel Xeon)", "notes_on_the_results": {"notes": ["Its formation energy is from bcc Ba (space group Im-3m), hcp Y (space group P6_3/mmc, ferromagnetic in the lowest state that our search found in PBE0, unlike the real metal), tetragonal In (space group I4/mmm) and trigonal Se (space group P3_121)."]}}, {"method": "r²SCAN0", "program": "our DFT code", "values": {"formation energy": -2.049}, "volume_above_measured_percent": 2.9, "vCPU_hours": 1.1, "longest_run": "Our DFT code, r²SCAN0 relaxation (18 atoms, 10 k-points, 6 steps): 87 s on 16 vCPUs (AMD EPYC)", "notes_on_the_results": {"notes": ["Its formation energy is from bcc Ba (space group Im-3m), hcp Y (space group P6_3/mmc, antiferromagnetic in the lowest state that our search found in r²SCAN0, unlike the real metal), tetragonal In (space group I4/mmm) and trigonal Se (space group P3_121)."]}}, {"method": "r²SCANh", "program": "our DFT code", "values": {"formation energy": -1.981}, "volume_above_measured_percent": 3.3, "vCPU_hours": 1.6, "longest_run": "Our DFT code, r²SCANh relaxation (18 atoms, 10 k-points, 6 steps): 2.0 min on 16 vCPUs (Intel Xeon)", "notes_on_the_results": {"notes": ["Its formation energy is from bcc Ba (space group Im-3m), hcp Y (space group P6_3/mmc, ferromagnetic in the lowest state that our search found in r²SCANh, unlike the real metal; the moments lower it by about 75 meV per atom), tetragonal In (space group I4/mmm) and trigonal Se (space group P3_121)."]}}]}, "without_a_value": [{"methods": ["AM05 in VASP"], "why": "Our set-up doesn't run it."}, {"methods": ["optB88-vdW in VASP"], "why": "Our set-up doesn't run it."}, {"methods": ["r²SCAN-L in VASP"], "why": "Our set-up doesn't run it."}, {"methods": ["OFR2 in VASP"], "why": "Our set-up doesn't run it."}]}